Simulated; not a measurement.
{"material": "amorphous Co₇₂Fe₁₈B₁₀", "nominal_atomic_percent": {"B": 10.0, "Co": 72.0, "Fe": 18.0}, "how_its_cells_were_made": "The learned potential PET-OMat-S 1.0 cooled 4 melts of about 100 atoms (starting temperature 2700 to 2900 K) at 78 to 230 K/ps, with its pressure corrected to DFT's, to 45% of their starting temperature, and then to 300 K in a few ps. VASP, in r²SCAN at one k-point, with collinear spin from a ferromagnetic start, then relaxed each glass's atoms and volume at 0 K. So fast a quench leaves more disorder than a real glass has, and the composition may really crystallise or unmix.", "cell": "Number 3 of 4. One cell's values scatter about the glass's.", "atoms_in_the_cell": {"B": 10, "Co": 72, "Fe": 18}, "structure": {"method": "A learned potential's quench, relaxed in r²SCAN by VASP.", "cubic_cell_side_angstrom": 10.193, "positions_angstrom": {"B": [[0.47, 8.38, 3.58], [6.74, 1.04, 7.47], [1.13, 6.73, 4.01], [9.66, 0.9, 0.58], [6.81, 2.23, 8.8], [1.84, 2.19, 5.27], [3.82, 1.97, 7.83], [1.0, 4.59, 7.19], [6.53, 7.48, 7.83], [7.43, 4.19, 0.97]], "Co": [[3.66, 8.48, 6.65], [0.28, 0.65, 7.3], [4.09, 7.67, 0.74], [1.69, 4.35, 9.2], [4.75, 0.35, 7.03], [10.18, 8.98, 5.61], [2.3, 0.31, 5.9], [6.28, 1.13, 5.41], [0.98, 3.46, 0.98], [1.75, 8.69, 1.17], [3.88, 2.26, 5.73], [2.44, 7.86, 9.23], [5.64, 5.53, 3.97], [5.73, 1.58, 3.14], [8.11, 7.63, 6.41], [0.15, 1.01, 4.85], [5.85, 7.47, 2.17], [3.42, 9.93, 0.12], [8.57, 1.19, 8.76], [6.1, 3.34, 4.79], [6.97, 9.41, 8.31], [2.56, 7.5, 2.77], [1.69, 10.05, 3.46], [2.26, 4.16, 5.67], [8.17, 4.58, 4.53], [1.86, 5.13, 2.78], [5.56, 5.65, 8.33], [0.32, 4.95, 4.51], [9.7, 3.74, 8.45], [0.65, 9.81, 9.62], [8.31, 9.57, 0.1], [7.68, 3.06, 2.68], [5.16, 1.04, 9.18], [4.29, 10.12, 4.71], [0.47, 6.23, 8.44], [1.37, 8.53, 7.39], [2.95, 2.22, 9.65], [6.91, 5.13, 6.44], [3.99, 9.58, 2.38], [5.58, 3.83, 2.07], [5.64, 2.84, 7.3], [3.75, 5.61, 9.81], [5.97, 5.59, 0.54], [6.97, 7.34, 4.29], [5.07, 3.49, 9.75], [8.21, 6.36, 8.42], [9.98, 9.58, 1.95], [7.6, 5.76, 2.41], [9.22, 5.21, 6.61], [1.83, 2.5, 7.37], [5.95, 9.7, 0.77], [6.25, 9.52, 3.38], [8.34, 0.18, 6.43], [2.19, 8.29, 4.93], [1.4, 2.93, 3.44], [3.59, 3.99, 7.95], [6.7, 2.08, 0.61], [10.17, 3.09, 5.88], [8.93, 2.82, 0.47], [3.24, 3.68, 1.37], [4.58, 4.67, 6.02], [9.17, 5.32, 0.24], [3.25, 1.59, 3.41], [4.08, 5.8, 2.19], [9.32, 8.78, 8.05], [8.27, 1.94, 4.54], [4.56, 7.87, 4.12], [0.64, 1.92, 9.36], [7.79, 0.62, 2.07], [3.15, 6.1, 4.71], [8.06, 8.18, 2.1], [4.42, 1.61, 1.24]], "Fe": [[8.47, 9.54, 4.14], [9.19, 6.93, 4.39], [9.59, 4.37, 2.42], [7.41, 4.15, 8.99], [9.81, 1.73, 2.59], [1.71, 6.1, 0.66], [2.63, 0.21, 8.25], [6.22, 9.0, 5.96], [9.82, 7.68, 10.16], [5.25, 6.86, 6.21], [2.96, 6.23, 7.46], [1.8, 1.11, 1.37], [6.95, 7.59, 10.04], [4.8, 8.51, 8.71], [7.98, 2.84, 6.75], [0.91, 6.59, 6.12], [3.86, 3.82, 3.76], [10.17, 6.85, 2.2]]}}, "density": {"method": "The volume that VASP's r²SCAN gave after the learned potential's quench.", "known_error": "Against 31 measured amorphous metals it was 3% high on average, and its root-mean-square error in a change was 9%.", "g_per_cm3": 8.4}}